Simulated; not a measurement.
{"series": "Wet etching by HCl, with 3 further water molecules: M(OH)₃–OM(OH)₃", "what_changes": "the element M", "about": "These values are gathered from the members' own records, and the series may have further members that aren't given here. A pair of members is compared in the methods that have both. The methods disagree on it if two put it in opposite orders, each by more than any stated margin, and it's otherwise too close to tell if one is within that margin. Signs are counted likewise. A percentage is null where the mean size is within the margin. Agreement between methods doesn't show that they're right.", "quantities": [{"quantity": "the free-energy barrier at 25 °C, in kJ/mol, as the largest rise from the separate reactants, their complex or an intermediate", "methods_and_checks": ["Each cluster is a free molecule, whose name gives the bond that breaks after a dash, or as atoms 1 and 2 of its SMILES, and one step's rate isn't a film's etch rate. The functionals' values are def2-TZVPD single points by PySCF 2.15.1, in SMD water unless another continuum is named, on B3LYP-D4's structures, which a learned potential proposed, and with B3LYP-D4's vibrations. Any CCSD(T) is Psi4 1.11's DLPNO, with MP2's correction to the basis limit and ωB97M-V's solvation. The separate reactants are the cluster alone, and the etchant with its waters, each at 1 mol/L but for water, which is pure. Every method's barrier is along the path whose top is the lowest found by ωB97M-V, though it may start from a minimum beside that path, and every method's highest free energy is on that same path, which needn't be the lowest by the other methods. These calculations missed their check against measurements. ωB97M-V's barriers are 13 kJ/mol (17%) off on average for molecules in water, and order 49 of 53 clearly different pairs rightly, but its differences are about as far off as the measured ones are large. Against films' etch rates it's 27 kJ/mol (30%) off for Si, Ge and their compounds, and 44 (54%) too low for metals' oxides. It orders only 24 of 35 clear pairs of films rightly, and wrongly makes nitride faster than silica in dilute HF, and Ge slower than Si in H₂O₂.", "The etchant's parts start together, and the cost of bringing them together from a dilute bath is left out.", {"for": ["Sn(OH)₃–OSn(OH)₃", "Ti(OH)₃–OTi(OH)₃", "Zr(OH)₃–OZr(OH)₃", "Hf(OH)₃–OHf(OH)₃"], "about": "A metal starts with at most four neighbours here, fewer than it has in many solids, and so may react far more easily than its film. Its levels include its uptake of water, which is taken to be fast, so they aren't like for like with a nonmetal's. It can take up only the case's own few waters, which it shares with any second metal, so it may still have too few."}], "members": [{"member": "Si(OH)₃–OSi(OH)₃", "note": "Associative. Its zero leaves out the coming together of Cl⁻ and H₃O⁺ from a dilute bath, whose free energy is +22 kJ/mol by ωB97M-V at 1 mol/L, from three waters round each.", "ωB97M-V": 79.6, "PBE0-D3(BJ)": 92.5, "r²SCAN-D4": 92.8, "LC-ωPBE-D3(BJ)": 82.5, "ωB97M-V in C-PCM": 76.5}, {"member": "Ge(OH)₃–OGe(OH)₃", "note": "Associative. Its zero leaves out the coming together of Cl⁻ and H₃O⁺ from a dilute bath, whose free energy is +22 kJ/mol by ωB97M-V at 1 mol/L, from three waters round each.", "ωB97M-V": 20.6, "PBE0-D3(BJ)": 26.8, "r²SCAN-D4": 24.4, "LC-ωPBE-D3(BJ)": 28.5, "ωB97M-V in C-PCM": 20.2}, {"member": "Sn(OH)₃–OSn(OH)₃", "note": "Binding first. Its zero leaves out the coming together of Cl⁻ and H₃O⁺ from a dilute bath, whose free energy is +22 kJ/mol by ωB97M-V at 1 mol/L, from three waters round each.", "ωB97M-V": 46.4, "PBE0-D3(BJ)": 42.4, "r²SCAN-D4": 46.4, "LC-ωPBE-D3(BJ)": 48.4, "ωB97M-V in C-PCM": 42.6}, {"member": "Ti(OH)₃–OTi(OH)₃", "note": "Binding first. Its zero leaves out the coming together of Cl⁻ and H₃O⁺ from a dilute bath, whose free energy is +22 kJ/mol by ωB97M-V at 1 mol/L, from three waters round each.", "ωB97M-V": 44.1, "PBE0-D3(BJ)": 59.3, "r²SCAN-D4": 55.4, "LC-ωPBE-D3(BJ)": 39.3, "ωB97M-V in C-PCM": 43.7}, {"member": "Zr(OH)₃–OZr(OH)₃", "note": "Binding first. Its zero leaves out the coming together of Cl⁻ and H₃O⁺ from a dilute bath, whose free energy is +22 kJ/mol by ωB97M-V at 1 mol/L, from three waters round each.", "ωB97M-V": 50.4, "PBE0-D3(BJ)": 40.9, "r²SCAN-D4": 44.1, "LC-ωPBE-D3(BJ)": 48.6, "ωB97M-V in C-PCM": 60.3}, {"member": "Hf(OH)₃–OHf(OH)₃", "note": "Binding first. Its zero leaves out the coming together of Cl⁻ and H₃O⁺ from a dilute bath, whose free energy is +22 kJ/mol by ωB97M-V at 1 mol/L, from three waters round each.", "ωB97M-V": 57.1, "PBE0-D3(BJ)": 50.0, "r²SCAN-D4": 49.6, "LC-ωPBE-D3(BJ)": 57.2, "ωB97M-V in C-PCM": 61.7}], "agreement": {"margin": 4.0, "all methods": {"on_each_member's_sign": {"agree": 6, "disagree": 0}, "on_each_pair's_order": {"agree": 9, "disagree": 3, "too_close_to_tell": 3}}, "PBE0-D3(BJ) against ωB97M-V": {"on_each_member's_sign": {"agree": 6, "disagree": 0}, "on_each_pair's_order": {"agree": 11, "disagree": 2, "too_close_to_tell": 2}, "mean_difference": 2.28, "mean_absolute_difference_as_percent_of_the_mean_size": 18.4, "mean_absolute_difference_in_changes_between_members_as_percent_of_their_mean_size": 57.3}, "r²SCAN-D4 against ωB97M-V": {"on_each_member's_sign": {"agree": 6, "disagree": 0}, "on_each_pair's_order": {"agree": 10, "disagree": 2, "too_close_to_tell": 3}, "mean_difference": 2.42, "mean_absolute_difference_as_percent_of_the_mean_size": 14.1, "mean_absolute_difference_in_changes_between_members_as_percent_of_their_mean_size": 47.4}, "LC-ωPBE-D3(BJ) against ωB97M-V": {"on_each_member's_sign": {"agree": 6, "disagree": 0}, "on_each_pair's_order": {"agree": 13, "disagree": 0, "too_close_to_tell": 2}, "mean_difference": 1.05, "mean_absolute_difference_as_percent_of_the_mean_size": 6.5, "mean_absolute_difference_in_changes_between_members_as_percent_of_their_mean_size": 23.5}, "ωB97M-V in C-PCM against ωB97M-V": {"on_each_member's_sign": {"agree": 6, "disagree": 0}, "on_each_pair's_order": {"agree": 12, "disagree": 0, "too_close_to_tell": 3}, "mean_difference": 1.13, "mean_absolute_difference_as_percent_of_the_mean_size": 7.4, "mean_absolute_difference_in_changes_between_members_as_percent_of_their_mean_size": 27.1}}}, {"quantity": "the path's highest free energy above the separate reactants at 25 °C, in kJ/mol", "methods_and_checks": ["Each cluster is a free molecule, whose name gives the bond that breaks after a dash, or as atoms 1 and 2 of its SMILES, and one step's rate isn't a film's etch rate. The functionals' values are def2-TZVPD single points by PySCF 2.15.1, in SMD water unless another continuum is named, on B3LYP-D4's structures, which a learned potential proposed, and with B3LYP-D4's vibrations. Any CCSD(T) is Psi4 1.11's DLPNO, with MP2's correction to the basis limit and ωB97M-V's solvation. The separate reactants are the cluster alone, and the etchant with its waters, each at 1 mol/L but for water, which is pure. Every method's barrier is along the path whose top is the lowest found by ωB97M-V, though it may start from a minimum beside that path, and every method's highest free energy is on that same path, which needn't be the lowest by the other methods. These calculations missed their check against measurements. ωB97M-V's barriers are 13 kJ/mol (17%) off on average for molecules in water, and order 49 of 53 clearly different pairs rightly, but its differences are about as far off as the measured ones are large. Against films' etch rates it's 27 kJ/mol (30%) off for Si, Ge and their compounds, and 44 (54%) too low for metals' oxides. It orders only 24 of 35 clear pairs of films rightly, and wrongly makes nitride faster than silica in dilute HF, and Ge slower than Si in H₂O₂.", "The etchant's parts start together, and the cost of bringing them together from a dilute bath is left out.", {"for": ["Sn(OH)₃–OSn(OH)₃", "Ti(OH)₃–OTi(OH)₃", "Zr(OH)₃–OZr(OH)₃", "Hf(OH)₃–OHf(OH)₃"], "about": "A metal starts with at most four neighbours here, fewer than it has in many solids, and so may react far more easily than its film. Its levels include its uptake of water, which is taken to be fast, so they aren't like for like with a nonmetal's. It can take up only the case's own few waters, which it shares with any second metal, so it may still have too few."}], "members": [{"member": "Si(OH)₃–OSi(OH)₃", "ωB97M-V": 78.3, "PBE0-D3(BJ)": 84.0, "r²SCAN-D4": 85.4, "LC-ωPBE-D3(BJ)": 81.6, "ωB97M-V in C-PCM": 75.8}, {"member": "Ge(OH)₃–OGe(OH)₃", "ωB97M-V": 20.6, "PBE0-D3(BJ)": 26.3, "r²SCAN-D4": 24.2, "LC-ωPBE-D3(BJ)": 28.5, "ωB97M-V in C-PCM": 20.2}, {"member": "Sn(OH)₃–OSn(OH)₃", "ωB97M-V": -74.8, "PBE0-D3(BJ)": -53.8, "r²SCAN-D4": -77.7, "LC-ωPBE-D3(BJ)": -67.1, "ωB97M-V in C-PCM": -85.5}, {"member": "Ti(OH)₃–OTi(OH)₃", "ωB97M-V": 5.9, "PBE0-D3(BJ)": 32.7, "r²SCAN-D4": 21.8, "LC-ωPBE-D3(BJ)": 7.5, "ωB97M-V in C-PCM": -2.8}, {"member": "Zr(OH)₃–OZr(OH)₃", "ωB97M-V": -73.7, "PBE0-D3(BJ)": -48.3, "r²SCAN-D4": -63.0, "LC-ωPBE-D3(BJ)": -70.6, "ωB97M-V in C-PCM": -115.9}, {"member": "Hf(OH)₃–OHf(OH)₃", "ωB97M-V": -90.5, "PBE0-D3(BJ)": -61.8, "r²SCAN-D4": -77.1, "LC-ωPBE-D3(BJ)": -86.5, "ωB97M-V in C-PCM": -136.5}], "agreement": {"margin": 4.0, "all methods": {"on_each_member's_sign": {"agree": 5, "disagree": 0, "too_close_to_tell": 1}, "on_each_pair's_order": {"agree": 12, "disagree": 2, "too_close_to_tell": 1}}, "PBE0-D3(BJ) against ωB97M-V": {"on_each_member's_sign": {"agree": 6, "disagree": 0}, "on_each_pair's_order": {"agree": 13, "disagree": 1, "too_close_to_tell": 1}, "mean_difference": 18.9, "mean_absolute_difference_as_percent_of_the_mean_size": 33.0, "mean_absolute_difference_in_changes_between_members_as_percent_of_their_mean_size": 15.1}, "r²SCAN-D4 against ωB97M-V": {"on_each_member's_sign": {"agree": 6, "disagree": 0}, "on_each_pair's_order": {"agree": 12, "disagree": 0, "too_close_to_tell": 3}, "mean_difference": 7.97, "mean_absolute_difference_as_percent_of_the_mean_size": 15.6, "mean_absolute_difference_in_changes_between_members_as_percent_of_their_mean_size": 10.5}, "LC-ωPBE-D3(BJ) against ωB97M-V": {"on_each_member's_sign": {"agree": 6, "disagree": 0}, "on_each_pair's_order": {"agree": 14, "disagree": 0, "too_close_to_tell": 1}, "mean_difference": 4.6, "mean_absolute_difference_as_percent_of_the_mean_size": 8.0, "mean_absolute_difference_in_changes_between_members_as_percent_of_their_mean_size": 3.8}, "ωB97M-V in C-PCM against ωB97M-V": {"on_each_member's_sign": {"agree": 5, "disagree": 0, "too_close_to_tell": 1}, "on_each_pair's_order": {"agree": 14, "disagree": 0, "too_close_to_tell": 1}, "mean_difference": -18.4, "mean_absolute_difference_as_percent_of_the_mean_size": 32.1, "mean_absolute_difference_in_changes_between_members_as_percent_of_their_mean_size": 28.9}}}, {"quantity": "the free energy of the whole reaction with the neutral reagent, between separate molecules with no explicit water at 25 °C, in kJ/mol", "methods_and_checks": ["Each cluster is a free molecule, whose name gives the bond that breaks after a dash, or as atoms 1 and 2 of its SMILES, and one step's rate isn't a film's etch rate. The functionals' values are def2-TZVPD single points by PySCF 2.15.1, in SMD water unless another continuum is named, on B3LYP-D4's structures, which a learned potential proposed, and with B3LYP-D4's vibrations. Any CCSD(T) is Psi4 1.11's DLPNO, with MP2's correction to the basis limit and ωB97M-V's solvation. The separate reactants are the cluster alone, and the etchant with its waters, each at 1 mol/L but for water, which is pure.", "Against eight measured equilibria, ωB97M-V's net reactions are 28 kJ/mol (109%) too favourable for the four in which HF replaces a borate's OH, and 6 (47%) off on average for the rest."], "members": [{"member": "Si(OH)₃–OSi(OH)₃", "ωB97M-V": 9.8, "PBE0-D3(BJ)": 4.8, "r²SCAN-D4": 8.6, "LC-ωPBE-D3(BJ)": 9.8, "CCSD(T)": 12.0, "ωB97M-V in C-PCM": 16.2}, {"member": "Ge(OH)₃–OGe(OH)₃", "ωB97M-V": -33.8, "PBE0-D3(BJ)": -38.5, "r²SCAN-D4": -35.3, "LC-ωPBE-D3(BJ)": -31.8, "CCSD(T)": -31.5, "ωB97M-V in C-PCM": -25.5}, {"member": "Sn(OH)₃–OSn(OH)₃", "ωB97M-V": -66.0, "PBE0-D3(BJ)": -70.0, "r²SCAN-D4": -65.9, "LC-ωPBE-D3(BJ)": -63.0, "CCSD(T)": -60.8, "ωB97M-V in C-PCM": -59.3}, {"member": "Ti(OH)₃–OTi(OH)₃", "ωB97M-V": -23.7, "PBE0-D3(BJ)": -24.5, "r²SCAN-D4": -23.1, "LC-ωPBE-D3(BJ)": -20.8, "CCSD(T)": -15.0, "ωB97M-V in C-PCM": -19.4}, {"member": "Zr(OH)₃–OZr(OH)₃", "ωB97M-V": -37.3, "PBE0-D3(BJ)": -38.6, "r²SCAN-D4": -36.4, "LC-ωPBE-D3(BJ)": -35.2, "CCSD(T)": -31.0, "ωB97M-V in C-PCM": -39.5}, {"member": "Hf(OH)₃–OHf(OH)₃", "ωB97M-V": -36.9, "PBE0-D3(BJ)": -39.5, "r²SCAN-D4": -37.0, "LC-ωPBE-D3(BJ)": -36.1, "CCSD(T)": -29.2, "ωB97M-V in C-PCM": -39.4}], "agreement": {"margin": 4.0, "all methods": {"on_each_member's_sign": {"agree": 6, "disagree": 0}, "on_each_pair's_order": {"agree": 12, "disagree": 0, "too_close_to_tell": 3}}, "PBE0-D3(BJ) against ωB97M-V": {"on_each_member's_sign": {"agree": 6, "disagree": 0}, "on_each_pair's_order": {"agree": 12, "disagree": 0, "too_close_to_tell": 3}, "mean_difference": -3.07, "mean_absolute_difference_as_percent_of_the_mean_size": 8.9, "mean_absolute_difference_in_changes_between_members_as_percent_of_their_mean_size": 7.7}, "r²SCAN-D4 against ωB97M-V": {"on_each_member's_sign": {"agree": 6, "disagree": 0}, "on_each_pair's_order": {"agree": 12, "disagree": 0, "too_close_to_tell": 3}, "mean_difference": -0.2, "mean_absolute_difference_as_percent_of_the_mean_size": 2.1, "mean_absolute_difference_in_changes_between_members_as_percent_of_their_mean_size": 4.2}, "LC-ωPBE-D3(BJ) against ωB97M-V": {"on_each_member's_sign": {"agree": 6, "disagree": 0}, "on_each_pair's_order": {"agree": 12, "disagree": 0, "too_close_to_tell": 3}, "mean_difference": 1.8, "mean_absolute_difference_as_percent_of_the_mean_size": 5.2, "mean_absolute_difference_in_changes_between_members_as_percent_of_their_mean_size": 5.1}, "CCSD(T) against ωB97M-V": {"on_each_member's_sign": {"agree": 6, "disagree": 0}, "on_each_pair's_order": {"agree": 12, "disagree": 0, "too_close_to_tell": 3}, "mean_difference": 5.4, "mean_absolute_difference_as_percent_of_the_mean_size": 15.6, "mean_absolute_difference_in_changes_between_members_as_percent_of_their_mean_size": 11.8}, "ωB97M-V in C-PCM against ωB97M-V": {"on_each_member's_sign": {"agree": 6, "disagree": 0}, "on_each_pair's_order": {"agree": 12, "disagree": 0, "too_close_to_tell": 3}, "mean_difference": 3.5, "mean_absolute_difference_as_percent_of_the_mean_size": 14.7, "mean_absolute_difference_in_changes_between_members_as_percent_of_their_mean_size": 19.6}}}]}